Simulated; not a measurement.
{"material": "amorphous Zr₀.₆Sn₀.₄O₂ on 3C-SiC", "family": "amorphous insulators on silicon, germanium and other cubic channels", "design": {"channel": "3C-SiC", "host": "Zr", "guest": "Sn", "share": 0.4, "nitrogen": 0}, "what": "one periodic stack of amorphous Zr₀.₆Sn₀.₄O₂ and 3C-SiC(001), with two interfaces", "formula": "Sn11Zr16C60O74Si70", "method": "A stack is periodic, with two abrupt interfaces on 3C-SiC(001), and has no native oxide, interlayer, hydrogen or fixed charge. Both of the channel's faces end in Si. The insulator has just enough extra anions to take the electrons of the faces' cut bonds. The insulator was melted and quenched between the faces by the learned potential PET-MAD, with every mass set to 25 u, under restraints that keep the channel whole, its back bonds free of anions, the anions apart and the film unpolarised. Then r²SCAN relaxed it for up to about eight steps at one k-point, with the channel's inner planes held, and lined up the two sides by the potentials at their atoms. The insulator's edges are medians over 6 cells of the glass alone, which PET-MAD quenched and r²SCAN relaxed. They are from PBE0 with 1/ε∞ of exact exchange, in one snapshot of PET-MAD's zero-point and 300 K vibrations. The channel's edges are HSE06's at r²SCAN's lattice, with the valence edge raised as spin–orbit coupling raises r²SCAN's. The code is our DFT code, but for the channel's lattice and spin–orbit shift and the glass's ε∞, which are VASP's.", "check_against_measurements": {"summary": "This method failed its check, against internal photoemission from one group on 12 channels and photoemission from seven groups on silicon. Between channels, a change in the insulator's conduction edge over the channel's valence edge was 0.68 eV off (root mean square), where 0.5 was allowed and predicting no change gives 0.70. A change of insulator was 0.69 eV off for electrons, against 0.64, and 0.87 for holes, against 0.92. Without silica, both were about twice as far off as predicting no change. Against internal photoemission, the conduction edges of insulators other than silica lay 0.5 eV too low on silicon, on average, and 0.5 eV too high on germanium. Barriers for holes were 0.7 eV too high on average, and Al₂O₃'s and HfO₂'s on silicon 0.9 to 2.3 eV too high. Nine of the alloy channels weren't compared, SiGe among them. The channel's gap, which the barrier for electrons subtracts, is unchecked, as are the density, the permittivity and the bonds.", "properties": {}}, "caveats": ["The potential feels no long-range field, and it sets where the ions near the interface end up, and so the interface's dipole. Melting eight pairs again in r²SCAN moved their mean barriers by up to 0.7 eV, and the standard errors leave that out.", "A stack has a gap if r²SCAN gives it over 0.3 eV at its one k-point. The others are averaged in, and the mean is unsound if they are the majority.", "By our own rule, a cell is partly crystallised if its cations' strongest Bragg peak is over half a perfect crystal's. Glassy ones have 0.15 to 0.4 of it, and some lie between.", "The hybrid's gaps of these glasses can miss those of real films by about 2 eV either way. Silica's is 9.9 eV against a measured 8.9 (Afanas'ev and Stesmans, 2000)."], "this_stack": {"electron_barrier_ev": 0.607, "hole_barrier_ev": 1.804, "r2scan_gap_at_one_k_point_ev": 2.314}, "mean_of_all_stacks": {"electron_barrier_ev": 0.637, "hole_barrier_ev": 1.774, "percent_with_a_gap": 80.0}, "partly_crystallised": false, "strongest_bragg_peak_of_the_cations": 0.271, "mean_atom_of_the_channel_faces": {"bonds_to_insulator_anions": 2.15, "bonds_to_insulator_cations": 0.0, "bonds_along_the_face": 0.0, "share_with_under_four_bonds": 0.0}, "largest_force_left_ev_angstrom": 0.292, "quench_ps": 13.8, "structure_from_learned_potential": {"lattice_angstrom": [[8.708, 4.354, 0.0], [-4.354, 8.708, 0.0], [0.0, 0.0, 30.535]], "sites_fractional": [["Si", 0.0037, 0.0008, 0.4268], ["Si", 0.2946, 0.1001, 0.4274], ["Si", 0.2231, 0.4196, 0.4332], ["Si", 0.5096, 0.5033, 0.4255], ["Si", 0.4376, 0.8041, 0.433], ["Si", 0.718, 0.9063, 0.4244], ["Si", 0.58, 0.1943, 0.425], ["Si", 0.8716, 0.2804, 0.4311], ["Si", 0.7901, 0.5957, 0.4254], ["Si", 0.0695, 0.702, 0.4319], ["C", 0.2464, 0.2575, 0.395], ["C", 0.3525, 0.9453, 0.3953], ["C", 0.457, 0.6552, 0.3926], ["C", 0.5482, 0.3493, 0.3906], ["C", 0.6502, 0.0515, 0.3904], ["C", 0.7531, 0.7497, 0.3903], ["C", 0.8479, 0.4406, 0.3944], ["C", 0.9455, 0.1499, 0.3925], ["C", 0.0465, 0.8494, 0.3919], ["C", 0.1518, 0.5581, 0.3959], ["Si", 0.0982, 0.2038, 0.3579], ["Si", 0.2013, 0.8965, 0.3581], ["Si", 0.3009, 0.6054, 0.3582], ["Si", 0.3962, 0.3013, 0.3565], ["Si", 0.4986, 0.998, 0.3566], ["Si", 0.6019, 0.7017, 0.3556], ["Si", 0.6996, 0.3972, 0.3561], ["Si", 0.7995, 0.1008, 0.3555], ["Si", 0.9016, 0.8, 0.3554], ["Si", 0.0023, 0.4978, 0.3587], ["C", 0.15, 0.05, 0.3208], ["C", 0.45, 0.15, 0.3208], ["C", 0.35, 0.45, 0.3208], ["C", 0.65, 0.55, 0.3208], ["C", 0.55, 0.85, 0.3208], ["C", 0.85, 0.95, 0.3208], ["C", 0.75, 0.25, 0.3208], ["C", 0.05, 0.35, 0.3208], ["C", 0.95, 0.65, 0.3208], ["C", 0.25, 0.75, 0.3208], ["Si", 0.0, 0.0, 0.2852], ["Si", 0.3, 0.1, 0.2852], ["Si", 0.2, 0.4, 0.2852], ["Si", 0.5, 0.5, 0.2852], ["Si", 0.4, 0.8, 0.2852], ["Si", 0.7, 0.9, 0.2852], ["Si", 0.6, 0.2, 0.2852], ["Si", 0.9, 0.3, 0.2852], ["Si", 0.8, 0.6, 0.2852], ["Si", 0.1, 0.7, 0.2852], ["C", 0.25, 0.25, 0.2495], ["C", 0.35, 0.95, 0.2495], ["C", 0.45, 0.65, 0.2495], ["C", 0.55, 0.35, 0.2495], ["C", 0.65, 0.05, 0.2495], ["C", 0.75, 0.75, 0.2495], ["C", 0.85, 0.45, 0.2495], ["C", 0.95, 0.15, 0.2495], ["C", 0.05, 0.85, 0.2495], ["C", 0.15, 0.55, 0.2495], ["Si", 0.1, 0.2, 0.2139], ["Si", 0.2, 0.9, 0.2139], ["Si", 0.3, 0.6, 0.2139], ["Si", 0.4, 0.3, 0.2139], ["Si", 0.5, 1.0, 0.2139], ["Si", 0.6, 0.7, 0.2139], ["Si", 0.7, 0.4, 0.2139], ["Si", 0.8, 0.1, 0.2139], ["Si", 0.9, 0.8, 0.2139], ["Si", 1.0, 0.5, 0.2139], ["C", 0.15, 0.05, 0.1782], ["C", 0.45, 0.15, 0.1782], ["C", 0.35, 0.45, 0.1782], ["C", 0.65, 0.55, 0.1782], ["C", 0.55, 0.85, 0.1782], ["C", 0.85, 0.95, 0.1782], ["C", 0.75, 0.25, 0.1782], ["C", 0.05, 0.35, 0.1782], ["C", 0.95, 0.65, 0.1782], ["C", 0.25, 0.75, 0.1782], ["Si", 0.0, 0.0, 0.1426], ["Si", 0.3, 0.1, 0.1426], ["Si", 0.2, 0.4, 0.1426], ["Si", 0.5, 0.5, 0.1426], ["Si", 0.4, 0.8, 0.1426], ["Si", 0.7, 0.9, 0.1426], ["Si", 0.6, 0.2, 0.1426], ["Si", 0.9, 0.3, 0.1426], ["Si", 0.8, 0.6, 0.1426], ["Si", 0.1, 0.7, 0.1426], ["C", 0.25, 0.25, 0.1069], ["C", 0.35, 0.95, 0.1069], ["C", 0.45, 0.65, 0.1069], ["C", 0.55, 0.35, 0.1069], ["C", 0.65, 0.05, 0.1069], ["C", 0.75, 0.75, 0.1069], ["C", 0.85, 0.45, 0.1069], ["C", 0.95, 0.15, 0.1069], ["C", 0.05, 0.85, 0.1069], ["C", 0.15, 0.55, 0.1069], ["Si", 0.1024, 0.2028, 0.0717], ["Si", 0.1986, 0.8997, 0.0724], ["Si", 0.2984, 0.5962, 0.0685], ["Si", 0.3973, 0.3065, 0.0701], ["Si", 0.4996, 0.0001, 0.0734], ["Si", 0.6008, 0.6985, 0.0689], ["Si", 0.6987, 0.405, 0.07], ["Si", 0.7995, 0.0991, 0.0726], ["Si", 0.8968, 0.7972, 0.0699], ["Si", 0.0052, 0.4972, 0.0693], ["C", 0.1491, 0.0496, 0.0383], ["C", 0.4498, 0.1483, 0.04], ["C", 0.3501, 0.4514, 0.0319], ["C", 0.6488, 0.554, 0.0295], ["C", 0.547, 0.8544, 0.0375], ["C", 0.8426, 0.9493, 0.0355], ["C", 0.7535, 0.2495, 0.0391], ["C", 0.0574, 0.3464, 0.0358], ["C", 0.9515, 0.6484, 0.0326], ["C", 0.2447, 0.7535, 0.0361], ["Si", 0.9961, 0.0071, 0.0038], ["Si", 0.3051, 0.0893, 0.005], ["Si", 0.2248, 0.3765, 0.9848], ["Si", 0.4908, 0.5018, 0.9836], ["Si", 0.3959, 0.8087, 0.003], ["Si", 0.6828, 0.9219, 0.9992], ["Si", 0.5995, 0.2036, 0.0068], ["Si", 0.9097, 0.2871, 0.0044], ["Si", 0.8097, 0.5759, 0.9957], ["Si", 0.0945, 0.7256, 0.9976], ["O", 0.264, 0.001, 0.5381], ["O", 0.7717, 0.5122, 0.6926], ["Sn", 0.7484, 0.9626, 0.7136], ["Zr", 0.25, 0.8026, 0.5262], ["O", 0.4942, 0.5346, 0.6703], ["Sn", 0.7296, 0.7708, 0.8018], ["O", 0.0999, 0.3779, 0.9479], ["O", 0.8419, 0.641, 0.9464], ["O", 0.3728, 0.7696, 0.5961], ["O", 0.9471, 0.8768, 0.7084], ["O", 0.072, 0.8433, 0.5661], ["O", 0.9273, 0.0896, 0.5574], ["O", 0.4945, 0.5102, 0.7488], ["O", 0.9243, 0.6398, 0.4532], ["Zr", 0.3826, 0.8856, 0.8376], ["O", 0.4272, 0.6806, 0.971], ["O", 0.1295, 0.4289, 0.4756], ["O", 0.7142, 0.2402, 0.4546], ["O", 0.2895, 0.0465, 0.7056], ["O", 0.3448, 0.4554, 0.95], ["O", 0.4791, 0.7176, 0.8768], ["Sn", 0.6617, 0.6999, 0.9081], ["O", 0.6678, 0.5687, 0.8197], ["Zr", 0.1164, 0.0549, 0.5792], ["Zr", 0.4519, 0.5744, 0.8101], ["O", 0.7195, 0.9984, 0.7788], ["O", 0.6614, 0.5868, 0.5973], ["O", 0.3925, 0.105, 0.6187], ["Sn", 0.7825, 0.4007, 0.8169], ["O", 0.5384, 0.0026, 0.8543], ["Zr", 0.5994, 0.3907, 0.7052], ["O", 0.5209, 0.7799, 0.7968], ["O", 0.1532, 0.2777, 0.5692], ["O", 0.7292, 0.7624, 0.7349], ["O", 0.0939, 0.1606, 0.6412], ["Zr", 0.8178, 0.4954, 0.6249], ["Zr", 0.1067, 0.5715, 0.7988], ["O", 0.5901, 0.524, 0.9345], ["O", 0.2405, 0.5702, 0.6459], ["O", 0.1272, 0.7756, 0.4741], ["O", 0.8634, 0.4071, 0.5497], ["O", 0.1102, 0.5738, 0.8687], ["Sn", 0.5216, 0.242, 0.5984], ["Sn", 0.4765, 0.3199, 0.9], ["O", 0.1864, 0.6072, 0.5519], ["O", 0.5505, 0.3319, 0.9789], ["Zr", 0.292, 0.6415, 0.9039], ["O", 0.9447, 0.259, 0.4782], ["Zr", 0.9118, 0.6666, 0.7138], ["O", 0.8522, 0.4191, 0.9767], ["O", 0.5126, 0.2188, 0.7413], ["O", 0.0938, 0.1716, 0.7435], ["Zr", 0.0843, 0.0262, 0.6905], ["Zr", 0.9813, 0.5032, 0.9158], ["Sn", 0.9361, 0.2968, 0.7292], ["O", 0.9214, 0.6816, 0.6455], ["Zr", 0.2973, 0.2278, 0.7477], ["O", 0.2783, 0.6963, 0.806], ["Sn", 0.8114, 0.2217, 0.5276], ["O", 0.3921, 0.4012, 0.5934], ["O", 0.3644, 0.7654, 0.6986], ["O", 0.3538, 0.0833, 0.7979], ["O", 0.1353, 0.6391, 0.9548], ["O", 0.6751, 0.8246, 0.9584], ["O", 0.3512, 0.9511, 0.978], ["O", 0.8684, 0.1248, 0.6978], ["O", 0.3769, 0.4543, 0.4534], ["O", 0.5911, 0.9641, 0.6744], ["Sn", 0.0719, 0.4378, 0.5376], ["O", 0.4406, 0.1482, 0.4523], ["O", 0.9198, 0.6724, 0.7869], ["O", 0.6192, 0.1979, 0.5441], ["O", 0.261, 0.4315, 0.7764], ["O", 0.748, 0.327, 0.7544], ["O", 0.6502, 0.549, 0.4524], ["O", 0.7805, 0.7873, 0.8645], ["O", 0.0434, 0.8727, 0.9766], ["O", 0.0259, 0.4937, 0.6031], ["O", 0.6444, 0.0716, 0.9781], ["O", 0.0043, 0.3993, 0.6782], ["Zr", 0.107, 0.7024, 0.6123], ["Zr", 0.3167, 0.5734, 0.7106], ["O", 0.9758, 0.3949, 0.7892], ["O", 0.1653, 0.9004, 0.6421], ["O", 0.6152, 0.29, 0.833], ["Zr", 0.1726, 0.3586, 0.6349], ["Sn", 0.4583, 0.5898, 0.6094], ["Sn", 0.5633, 0.1199, 0.8007], ["O", 0.585, 0.8654, 0.4527], ["O", 0.9471, 0.1453, 0.9774], ["O", 0.1111, 0.6201, 0.7306], ["O", 0.8573, 0.9558, 0.4523], ["Zr", 0.3934, 0.9286, 0.6601], ["O", 0.2982, 0.3453, 0.6911], ["O", 0.2544, 0.8343, 0.8859], ["O", 0.2711, 0.2157, 0.974], ["O", 0.384, 0.7483, 0.4788], ["O", 0.3762, 0.4789, 0.8639], ["O", 0.1476, 0.0536, 0.4514], ["O", 0.8583, 0.4076, 0.8763], ["O", 0.6622, 0.3211, 0.6404]]}, "structure_after_r2scan": {"lattice_angstrom": [[8.708, 4.354, 0.0], [-4.354, 8.708, 0.0], [0.0, 0.0, 30.535]], "sites_fractional": [["Si", 0.0035, 0.001, 0.4262], ["Si", 0.2966, 0.099, 0.4268], ["Si", 0.2242, 0.4171, 0.4322], ["Si", 0.5099, 0.503, 0.4244], ["Si", 0.4391, 0.8026, 0.4299], ["Si", 0.7171, 0.906, 0.4237], ["Si", 0.5823, 0.1944, 0.4243], ["Si", 0.8699, 0.2795, 0.4308], ["Si", 0.7898, 0.5951, 0.4244], ["Si", 0.0693, 0.7003, 0.431], ["C", 0.2469, 0.2564, 0.3947], ["C", 0.353, 0.9446, 0.3945], ["C", 0.4579, 0.6536, 0.391], ["C", 0.5485, 0.3491, 0.3902], ["C", 0.6505, 0.0512, 0.3899], ["C", 0.7531, 0.7497, 0.3899], ["C", 0.8478, 0.4398, 0.394], ["C", 0.9458, 0.15, 0.3922], ["C", 0.0476, 0.8488, 0.392], ["C", 0.1518, 0.5566, 0.396], ["Si", 0.0982, 0.2035, 0.3579], ["Si", 0.2014, 0.8965, 0.3578], ["Si", 0.3012, 0.6044, 0.3578], ["Si", 0.3968, 0.3014, 0.3564], ["Si", 0.4993, 0.998, 0.3563], ["Si", 0.6028, 0.7016, 0.3551], ["Si", 0.6998, 0.3968, 0.356], ["Si", 0.7996, 0.1009, 0.3554], ["Si", 0.9019, 0.7998, 0.3554], ["Si", 0.0014, 0.4974, 0.3586], ["C", 0.15, 0.05, 0.3208], ["C", 0.45, 0.15, 0.3208], ["C", 0.35, 0.45, 0.3208], ["C", 0.65, 0.55, 0.3208], ["C", 0.55, 0.85, 0.3208], ["C", 0.85, 0.95, 0.3208], ["C", 0.75, 0.25, 0.3208], ["C", 0.05, 0.35, 0.3208], ["C", 0.95, 0.65, 0.3208], ["C", 0.25, 0.75, 0.3208], ["Si", 0.0, 0.0, 0.2852], ["Si", 0.3, 0.1, 0.2852], ["Si", 0.2, 0.4, 0.2852], ["Si", 0.5, 0.5, 0.2852], ["Si", 0.4, 0.8, 0.2852], ["Si", 0.7, 0.9, 0.2852], ["Si", 0.6, 0.2, 0.2852], ["Si", 0.9, 0.3, 0.2852], ["Si", 0.8, 0.6, 0.2852], ["Si", 0.1, 0.7, 0.2852], ["C", 0.25, 0.25, 0.2495], ["C", 0.35, 0.95, 0.2495], ["C", 0.45, 0.65, 0.2495], ["C", 0.55, 0.35, 0.2495], ["C", 0.65, 0.05, 0.2495], ["C", 0.75, 0.75, 0.2495], ["C", 0.85, 0.45, 0.2495], ["C", 0.95, 0.15, 0.2495], ["C", 0.05, 0.85, 0.2495], ["C", 0.15, 0.55, 0.2495], ["Si", 0.1, 0.2, 0.2139], ["Si", 0.2, 0.9, 0.2139], ["Si", 0.3, 0.6, 0.2139], ["Si", 0.4, 0.3, 0.2139], ["Si", 0.5, 1.0, 0.2139], ["Si", 0.6, 0.7, 0.2139], ["Si", 0.7, 0.4, 0.2139], ["Si", 0.8, 0.1, 0.2139], ["Si", 0.9, 0.8, 0.2139], ["Si", 1.0, 0.5, 0.2139], ["C", 0.15, 0.05, 0.1782], ["C", 0.45, 0.15, 0.1782], ["C", 0.35, 0.45, 0.1782], ["C", 0.65, 0.55, 0.1782], ["C", 0.55, 0.85, 0.1782], ["C", 0.85, 0.95, 0.1782], ["C", 0.75, 0.25, 0.1782], ["C", 0.05, 0.35, 0.1782], ["C", 0.95, 0.65, 0.1782], ["C", 0.25, 0.75, 0.1782], ["Si", 0.0, 0.0, 0.1426], ["Si", 0.3, 0.1, 0.1426], ["Si", 0.2, 0.4, 0.1426], ["Si", 0.5, 0.5, 0.1426], ["Si", 0.4, 0.8, 0.1426], ["Si", 0.7, 0.9, 0.1426], ["Si", 0.6, 0.2, 0.1426], ["Si", 0.9, 0.3, 0.1426], ["Si", 0.8, 0.6, 0.1426], ["Si", 0.1, 0.7, 0.1426], ["C", 0.25, 0.25, 0.1069], ["C", 0.35, 0.95, 0.1069], ["C", 0.45, 0.65, 0.1069], ["C", 0.55, 0.35, 0.1069], ["C", 0.65, 0.05, 0.1069], ["C", 0.75, 0.75, 0.1069], ["C", 0.85, 0.45, 0.1069], ["C", 0.95, 0.15, 0.1069], ["C", 0.05, 0.85, 0.1069], ["C", 0.15, 0.55, 0.1069], ["Si", 0.1053, 0.1982, 0.0735], ["Si", 0.2011, 0.8994, 0.072], ["Si", 0.2871, 0.5951, 0.0681], ["Si", 0.3897, 0.2969, 0.0706], ["Si", 0.5007, 0.0014, 0.0731], ["Si", 0.6018, 0.7007, 0.0687], ["Si", 0.7012, 0.4044, 0.0695], ["Si", 0.8012, 0.1004, 0.0726], ["Si", 0.8989, 0.7998, 0.0701], ["Si", 0.0037, 0.5029, 0.0717], ["C", 0.1557, 0.0518, 0.0371], ["C", 0.4556, 0.1513, 0.0379], ["C", 0.2615, 0.4177, 0.0334], ["C", 0.6518, 0.5555, 0.0269], ["C", 0.5511, 0.8565, 0.0369], ["C", 0.8477, 0.953, 0.0354], ["C", 0.7647, 0.2535, 0.038], ["C", 0.0776, 0.3553, 0.0406], ["C", 0.9569, 0.651, 0.0323], ["C", 0.2505, 0.7523, 0.0345], ["Si", 0.0017, 0.0084, 0.0035], ["Si", 0.3122, 0.0884, 0.0027], ["Si", 0.2575, 0.3717, 0.975], ["Si", 0.5368, 0.5119, 0.9729], ["Si", 0.4039, 0.8079, 0.0023], ["Si", 0.69, 0.9252, 0.0003], ["Si", 0.6098, 0.2075, 0.0052], ["Si", 0.9277, 0.2932, 0.0044], ["Si", 0.8232, 0.5818, 0.9943], ["Si", 0.1015, 0.7272, 0.9964], ["O", 0.2927, 0.9824, 0.536], ["O", 0.8188, 0.4749, 0.7011], ["Sn", 0.7772, 0.9552, 0.7112], ["Zr", 0.259, 0.7861, 0.5222], ["O", 0.5355, 0.5275, 0.676], ["Sn", 0.7685, 0.7787, 0.8007], ["O", 0.1244, 0.3802, 0.944], ["O", 0.8641, 0.6455, 0.9445], ["O", 0.4155, 0.7568, 0.6065], ["O", 0.9703, 0.869, 0.7033], ["O", 0.1038, 0.8281, 0.5699], ["O", 0.9716, 0.0739, 0.5564], ["O", 0.5232, 0.4915, 0.7541], ["O", 0.9242, 0.6384, 0.4518], ["Zr", 0.4174, 0.8936, 0.8356], ["O", 0.4469, 0.6868, 0.9678], ["O", 0.1328, 0.4235, 0.4762], ["O", 0.7153, 0.2404, 0.4535], ["O", 0.3115, 0.0354, 0.7091], ["O", 0.3783, 0.4635, 0.9509], ["O", 0.5082, 0.7251, 0.8765], ["Sn", 0.6925, 0.7195, 0.9063], ["O", 0.7089, 0.5752, 0.8193], ["Zr", 0.1584, 0.04, 0.58], ["Zr", 0.4925, 0.5812, 0.8121], ["O", 0.7545, 0.9913, 0.7771], ["O", 0.7059, 0.5614, 0.6028], ["O", 0.4082, 0.0933, 0.62], ["Sn", 0.8082, 0.3987, 0.8169], ["O", 0.5774, 0.0096, 0.8528], ["Zr", 0.6284, 0.3732, 0.7085], ["O", 0.5579, 0.785, 0.7972], ["O", 0.1985, 0.2648, 0.5689], ["O", 0.7578, 0.7538, 0.7336], ["O", 0.1308, 0.1477, 0.6409], ["Zr", 0.8683, 0.4679, 0.627], ["Zr", 0.1381, 0.5765, 0.7982], ["O", 0.6279, 0.5352, 0.9286], ["O", 0.2803, 0.553, 0.6488], ["O", 0.1238, 0.7682, 0.4752], ["O", 0.9036, 0.38, 0.5579], ["O", 0.1366, 0.5784, 0.8678], ["Sn", 0.5535, 0.2194, 0.6033], ["Sn", 0.4849, 0.3004, 0.8903], ["O", 0.2319, 0.5959, 0.5532], ["O", 0.5709, 0.3382, 0.9758], ["Zr", 0.3144, 0.6551, 0.9026], ["O", 0.947, 0.2552, 0.4777], ["Zr", 0.9421, 0.6599, 0.7154], ["O", 0.8755, 0.4254, 0.9758], ["O", 0.5384, 0.2032, 0.7404], ["O", 0.1135, 0.1742, 0.7437], ["Zr", 0.1098, 0.0223, 0.6914], ["Zr", 0.0032, 0.5102, 0.9144], ["Sn", 0.9546, 0.2985, 0.7272], ["O", 0.9591, 0.6547, 0.648], ["Zr", 0.3186, 0.2183, 0.7492], ["O", 0.3153, 0.6952, 0.8056], ["Sn", 0.844, 0.2032, 0.531], ["O", 0.4345, 0.3879, 0.5977], ["O", 0.3977, 0.7534, 0.7042], ["O", 0.3863, 0.0849, 0.7997], ["O", 0.1518, 0.6456, 0.9528], ["O", 0.697, 0.8243, 0.9601], ["O", 0.3558, 0.948, 0.9767], ["O", 0.8956, 0.1198, 0.6966], ["O", 0.3772, 0.4538, 0.4523], ["O", 0.6184, 0.96, 0.673], ["Sn", 0.1119, 0.4246, 0.5395], ["O", 0.4423, 0.1478, 0.4513], ["O", 0.9626, 0.6987, 0.7868], ["O", 0.656, 0.1729, 0.5504], ["O", 0.275, 0.4254, 0.7747], ["O", 0.7721, 0.2856, 0.7618], ["O", 0.6499, 0.5494, 0.4513], ["O", 0.8165, 0.7975, 0.8635], ["O", 0.0467, 0.8741, 0.9757], ["O", 0.0728, 0.4847, 0.6027], ["O", 0.6493, 0.0722, 0.9772], ["O", 0.039, 0.3775, 0.6734], ["Zr", 0.1491, 0.6895, 0.6155], ["Zr", 0.3479, 0.5599, 0.7137], ["O", 0.9875, 0.4214, 0.7823], ["O", 0.1979, 0.8867, 0.6453], ["O", 0.63, 0.2978, 0.8342], ["Zr", 0.2189, 0.3416, 0.6351], ["Sn", 0.5045, 0.5758, 0.6145], ["Sn", 0.6044, 0.1227, 0.7984], ["O", 0.5832, 0.8645, 0.4514], ["O", 0.9622, 0.1516, 0.9775], ["O", 0.1424, 0.6196, 0.7297], ["O", 0.8568, 0.9549, 0.4514], ["Zr", 0.4185, 0.9096, 0.6633], ["O", 0.3407, 0.3309, 0.6923], ["O", 0.2817, 0.8421, 0.8827], ["O", 0.2911, 0.2086, 0.9671], ["O", 0.384, 0.7363, 0.4741], ["O", 0.4049, 0.4832, 0.8641], ["O", 0.1493, 0.0515, 0.4505], ["O", 0.895, 0.4007, 0.8739], ["O", 0.6902, 0.2986, 0.6459]]}, "definitions": "The barrier for holes is the channel's valence edge less the insulator's, and that for electrons is the insulator's conduction edge less the channel's. By our own rule, the glass's valence edge passes over one filled level for every 20 anions, which in oxides usually puts it 0.2 to 0.7 eV under the highest, and with nitrogen can put it further. Its conduction edge passes over up to as many empty levels that are spread over fewer than ten atoms.", "run_times": ["r²SCAN and HSE06 on the channel's crystal in our DFT code (8 atoms): 9 s on 16 vCPUs (AMD EPYC).", "melt, quench and vibrations of the glass with PET-MAD, 6 runs (105 atoms): 2,635 to 2,782 s each on 4 vCPUs (AMD EPYC).", "r²SCAN relaxation of the glass in our DFT code, 6 runs (105 atoms): 156 to 496 s each on 16 vCPUs (AMD EPYC, Intel Xeon).", "levels of the glass in our DFT code, once with HSE06 and twice with dielectric-dependent PBE0, 6 runs (105 atoms): 268 to 823 s each on 16 vCPUs (AMD EPYC, Intel Xeon).", "melt and quench of the insulator on the channel with PET-MAD, 10 runs (231 atoms): 689 to 1,535 s each on 16 vCPUs (AMD EPYC, Intel Xeon).", "r²SCAN relaxation of the stack in our DFT code, 10 runs (231 atoms): 81 to 292 s each on 16 vCPUs (AMD EPYC, Intel Xeon)."]}